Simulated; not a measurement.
{"formula": "K3LaU2Se6", "space_group": "C2/m", "property": "a calculation that gave no result", "of": {"calculation": "a calculation of field gradients", "settings": {"element": "La", "spin_orbit": false}}, "method": {"name": "a calculation of field gradients, for the crystal as relaxed in r²SCAN+rVV10", "program": "dft"}, "notes": ["The remaining notes are on the crystal's structure and ground state.", "A partly filled 5f shell has several states in r²SCAN, and a calculation can end in one that is up to 0.1 eV per atom above the lowest, with another gap and another ranking of the magnetic orders.", "The ground state's moments on uranium are the spins alone, without the orbital moments that spin–orbit coupling brings. The real moments on uranium, and their order, may be quite different, or they may vanish.", "r²SCAN puts the filled 5f levels of uranium too high and the empty ones too low, so the real gap may be much wider than r²SCAN's.", "With spin–orbit coupling a gap in r²SCAN+rVV10 is usually too narrow, so it needn't be nearer the real one than the gap without.", "r²SCAN+rVV10 can choose the wrong magnetic order, or give one to a crystal that really has none."], "caution": "The crystal's structure or ground state is in some doubt; see the notes after the results.", "structure": {"cell": {"a": 7.521, "b": 13.046, "c": 7.958, "beta": 108.44}, "sites": [["K", "2a", 0, 0, 0], ["K", "4g", 0, 0.3346, 0], ["La", "2d", 0, 0.5, 0.5], ["U", "4h", 0, 0.1668, 0.5], ["Se", "4i", 0.2321, 0, 0.7136], ["Se", "8j", 0.2407, 0.3307, 0.7143]], "relaxed_in": "r²SCAN+rVV10", "starting_structure": "a calculated one from the Alexandria database"}, "ground_state": {"method": "r²SCAN+rVV10", "program": "dft", "energy_above_hull_meV_per_atom": 1, "magnetic_order": "antiferromagnetic"}, "notes_on_the_results": {"notes": ["The electrons settled in another state when they were calculated again.", "The remaining notes are on the crystal's structure and ground state.", "The ground state's band edges weren't searched for again with spin–orbit coupling, so its gap with that may be too wide."]}, "run_times": {"this_calculation": ["r²SCAN+rVV10 single point with electric field gradients, 3 runs (24 atoms, 64 k-points, spin-polarised): 5.4 to 9.4 min each on 16 vCPUs (Intel Xeon), summing to 21 min."]}}